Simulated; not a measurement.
{"formula": "ScZn2", "space_group": "P6_3/mmc", "property": "surface energy and work function", "of": {"face": "(0 0 0 1)", "terminations": ["Sc, with Zn at 0.52 Å beneath it as cut", "3 Zn, with Sc at 1.58 Å beneath it as cut"]}, "method": {"name": "r²SCAN on a slab", "program": "dft", "known_error": "In our r²SCAN tests, work functions were 0.2 eV too low on average and up to 0.7 (37 faces of 16 crystals), and five elements' mean surface energies within 21% of measurement; compounds' are untested."}, "notes": ["The surface stress is rough: in our test on one face of a metal, it went from 0.8 to 1.9 N/m with the mesh and the thickness.", "The cut breaks 38.2 Sc–Zn (3.00 to 3.05 Å), 12.7 Zn–Zn (2.61 Å) and 4.2 Sc–Sc (3.17 Å) bonds per nm², for the two new faces together.", "The slab's two sides differ, so its energy and stress are their means, and any pair of numbers is in the order of the terminations.", "The slab is bare and stoichiometric. A learned potential (PET-OMat) chose its cut and starting positions, from which r²SCAN relaxed it, with its middle held. A reconstruction may have been missed, and no other thickness was tried.", "The remaining notes are on the crystal's structure and ground state.", "A real form can lie above another if it is made at high pressure or temperature. DFT can also misrank two forms, as r²SCAN puts rutile above anatase, and hcp Co above bcc."], "values": {"mean_surface_energy_J_per_m2": 1.51, "work_function_eV": [3.54, 4.68], "mean_tensile_surface_stress_averaged_over_directions_N_per_m": 1.2, "outer_atoms_move_out_from_slab_middle_A": [{"Sc": -0.12}, {"Zn": -0.05}]}, "structure": {"cell": {"a": 5.217, "c": 8.409}, "sites": [["Sc", "4f", "1/3", "2/3", 0.0617], ["Zn", "2a", 0, 0, 0], ["Zn", "6h", 0.8291, 0.6582, 0.25]], "relaxed_in": "r²SCAN", "starting_structure": "a calculated one from the Materials Project", "slab": {"atoms": 24, "thickness_A": 16.8, "surface_cell": {"a": 5.22, "b": 5.22, "gamma": 120.0}}}, "ground_state": {"method": "r²SCAN", "program": "dft", "energy_above_hull_meV_per_atom": 18, "magnetic_order": "none"}, "notes_on_the_results": {"notes": ["Another cut of this face gives 1.53 J/m², as the mean of its two sides.", "The remaining notes are on the crystal's structure and ground state.", "The crystal lies 18 meV per atom above another structure of this formula, one built by analogy with a form of LuZn₂, in space group P6/mmm."]}, "run_times": {"this_property": ["The learned potential PET-OMat, first guess at the structure, which DFT may not use (12 atoms): 15 s on 4 vCPUs (AMD EPYC).", "The learned potential PET-OMat, screening and relaxations of candidate slabs, 3 runs (at most 112 atoms): from 73 s (1 face) to 2.7 min (12 faces) on 16 vCPUs (AMD EPYC), summing to 5.7 min.", "r²SCAN relaxation in a fixed cell, 6 runs (cell with vacuum): from 37 s (24 atoms, 49 k-points, 5 steps) to 3.5 min (72 atoms, 16 k-points, 4 steps) on 16 vCPUs (AMD EPYC), summing to 11 min.", "r²SCAN single point, 10 runs: from 26 s (12 atoms, 1,155 k-points) to 5.3 min (72 atoms, 36 k-points, cell with vacuum) on 16 vCPUs (AMD EPYC), summing to 18 min.", "r²SCAN single point (12 atoms, 968 k-points): 30 s on 4 vCPUs (AMD EPYC).", "Together these used 9.2 vCPU-hours.", "These runs were for 6 cuts of its faces together."]}}